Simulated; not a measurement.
{"formula": "Bi4In2S9", "space_group": "P-3c1", "property": "point defect", "of": {"defect": "Bi on In's site"}, "method": {"name": "r²SCAN+rVV10 supercell at one k-point, searched from several starting structures in PBEsol, corrected for its size, and set against HSE06's band edges", "program": "VASP 6.6.1, with our DFT code for the band edges and the permittivity, and pydefect 0.10.1 for the correction"}, "notes": ["Charges from +2 to 0 were calculated, in a supercell of 90 atoms whose images lie 11.9 Å apart. There, at one mean-value k-point, away from Γ, VASP relaxed ten defect structures with PBEsol, and then, with r²SCAN+rVV10, the best at each charge that the defect held. A relaxation stops, often at its first step in the second functional, once it is predicted to gain under 4 meV more in the first or 8 meV in the second, and that gain is counted. One that runs out of steps may have up to 50 meV left. The size correction (after Kumagai and Oba) uses a static permittivity of 36 to 42 by axis.", "Only the nearest neighbours are listed, so longer bonds may be left out.", "The remaining notes are on the crystal's structure and ground state.", "The ground state's band edges weren't searched for again with spin–orbit coupling, so its gap with that may be too wide. The ground state's two gaps alone don't show whether spin–orbit coupling has inverted the bands.", "Without spin–orbit coupling, the gap in r²SCAN+rVV10 of a compound of Pb, Bi or Po can be far wider than the real one, as it is in PbTe and Bi₂Te₃.", "With spin–orbit coupling a gap in r²SCAN+rVV10 is usually too narrow, unless the bands are inverted, so it needn't be nearer the real one than the gap without."], "caution": "Some of these results are doubtful; see the notes after them.", "structure": {"cell": {"a": 6.896, "c": 18.559}, "sites": [["Bi", "4d", "1/3", "2/3", 0.02], ["Bi", "4d", "1/3", "2/3", 0.3137], ["In", "4c", 0, 0, 0.1509], ["S", "6f", 0.2833, 0, 0.25], ["S", "12g", 0.0316, 0.348, 0.9142]], "relaxed_in": "r²SCAN+rVV10", "starting_structure": "a calculated one from the Alexandria database"}, "values": {"host_band_gap_eV": 1.26, "stable_charges": [0], "further_charges_may_be_stable": true, "transition_levels": [], "formation_energy_with_fermi_level_at_valence_band_top_eV": {"0": -0.05}, "formation_energy_with_fermi_level_in_mid_gap_eV": -0.05, "growth_for_these_energies": {"favours_the_defect": "most", "chemical_potentials_from_elements_at_0_K_eV": {"Bi": -1.13, "In": -1.98}, "in_equilibrium_with": ["the phases into which the crystal would decompose, in its place", "solid Bi₂S₃ from the Materials Project", "solid BiInS₃ (structure by analogy)"]}}, "ground_state": {"method": "r²SCAN+rVV10", "program": "our DFT code", "energy_above_hull_meV_per_atom": 69, "magnetic_order": "none"}, "notes_on_the_results": {"notes": ["Aligned by the mean electrostatic potential, HSE06's valence-band top lies 0.22 eV below r²SCAN+rVV10's, and its conduction-band bottom 0.08 eV above r²SCAN+rVV10's, whose gap is 0.96 eV with the supercell's settings. These values leave out spin–orbit coupling, which narrows the ground state's gap by 0.34 eV. Unless it is said below, a deep level stays put while those edges move, so its depth changes by that edge's shift.", "The defect is neutral at every Fermi level, with no level in the gap.", "At a charge of 0, it has 6 S at 2.76 to 2.79 Å, where In had 6 S at 2.60 to 2.68 Å.", "These energies put the crystal 69 meV per atom above its competing phases of other formulas, so it is taken as level with them, which narrows the chemical potentials' range or fixes them.", "No run was made at a negative charge, since the search stops where PBEsol shows no level of the defect's own for more electrons, so such a state isn't ruled out.", "No growth is in equilibrium with so unstable a crystal. Its own atoms' chemical potentials are on average 0.07 eV higher than those that are used, and one element's may be many times that, which would shift the formation energies, but not the levels. When neutral it costs about nothing, so it mixes freely with the host."], "on_the_method": {"known_error": "This sort of defect wasn't checked systematically, but donors' levels deeper than 0.1 eV were 0.4 eV from measured ones on average, and anion vacancies' 0.6 eV; formation energies were 0.5 eV off for Schottky and Frenkel pairs, nearly all in halides, and a like calculation of neutral oxygen vacancies was 0.8 eV off."}}, "run_times": {"this_property": ["Our DFT code, r²SCAN single point (30 atoms, 36 k-points): 43 s on 4 vCPUs (Intel Xeon Platinum 8259CL).", "Our DFT code, r²SCAN single point (30 atoms, 72 k-points): 13 s on 16 vCPUs (AMD EPYC).", "Our DFT code, r²SCAN single point with band energies, 2 runs (30 atoms, 36 k-points): 11 s (bands at 4 k-points) and 26 s (bands at 48 k-points) on 16 vCPUs (AMD EPYC).", "Our DFT code, HSE06 single point (30 atoms, 36 k-points): 3.1 min on 32 vCPUs (AMD EPYC).", "Our DFT code, r²SCAN single point with band energies (30 atoms, 36 k-points, bands at 4 k-points): 18 s on 4 vCPUs (AMD EPYC 9R45).", "Our DFT code, r²SCAN DFPT Γ-point phonons, permittivity and Born charges with their ground state (30 atoms, 36 k-points, further k-points of its own for the field's response): 11 s on one H100 GPU.", "pydefect, finite-size charge corrections, 5 runs: 2 to 3 s each on 4 vCPUs (Intel Xeon), summing to 11 s.", "Its runs, timed or not, include those on the perfect crystal, and any on an element, but not those behind its hull of competing phases."]}}